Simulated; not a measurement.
{"formula": "Ba3Sc2NpO9", "space_group": "P-3m1", "property": "relaxed structure and formation energy", "method": {"name": "r²SCAN+U (U = 1 eV on Np)", "program": "dft", "known_error": "On 18 oxides and halides of Np and Pu in our tests, each left out of the fit of its elements' energies, it missed measured formation enthalpies by 0.04 eV per atom on average, but, partly against estimated enthalpies, it put some halides 0.05 to 0.27 too low."}, "notes": ["A learned potential took the relaxation's first steps, and DFT finished it. No distortion of lower symmetry was looked for, except any that an order of spins or orbitals brings, so the crystal may be unstable against one.", "The values with spin–orbit coupling rest on a further run, with no atom moved and the spins started along c. All the others leave it out.", "The hull is built from a list of measured and predicted phases of these elements, in the same method. Most of those were relaxed by a learned potential and then loosely by DFT, which in a few left the potential's cell as it was.", "The energies of the metals with a U, and of O₂, F₂ and Cl₂, each have a shift that is fitted to measured formation enthalpies.", "A label such as Ba1 counts that element's sites, in the structure's order.", "The formation energy is relative to bcc Ba, hcp Sc (ferromagnetic in r²SCAN, unlike the real metal; the moments lower that metal by about 40 meV per Sc atom), Np's fitted energy and O₂'s fitted energy.", "Our list of phases has no other structure of this formula, so none was compared.", "The moments on neptunium are the spins alone, without the orbital moment, which opposes the spin and is usually as large or larger. The real moments on neptunium, and their order, may be quite different, or they may vanish.", "Neptunium has no stable isotope, so this crystal is radioactive.", "The formation energy isn't corrected for spin–orbit coupling.", "In our tests on NpO₂ and PuO₂, the gap in r²SCAN+U was 0.9 to 1.4 eV too narrow (against the measured gaps in McCleskey et al., J. Appl. Phys. 113, 013515, 2013).", "With spin–orbit coupling a gap in r²SCAN+U is usually too narrow, so it needn't be nearer the real one than the gap without.", "r²SCAN+U can choose the wrong magnetic order, or give one to a crystal that really has none."], "caution": "Some of these results are doubtful; see the notes after them.", "values": {"formation_energy_eV_per_atom": -3.499, "energy_above_hull_meV_per_atom": 0, "band_gap_eV": 2.64, "gap_is_direct": false, "least_direct_gap_eV": 2.67, "density_g_per_cm3": 6.59, "volume_Å3_per_atom": 14.83, "magnetic_order": "ferromagnetic", "kind_of_order_is_decided_in_this_method": false, "net_moment_μB_per_formula_unit": 1.0, "band_gap_with_spin_orbit_eV": 2.38, "dimensions_of_bonding": 3, "is_polar": false, "nearest_neighbours_Å": {"Sc–O": 2.04, "Np–O": 2.06, "Ba–O": 2.88}, "neighbours": {"Ba1": "12 O (6 at 2.96 and 6 at 2.98 Å) [BaO₁₂ cuboctahedron]", "Ba2": "12 O (3 at 2.88, 6 at 2.97 and 3 at 3.07 Å) [BaO₁₂ cuboctahedron]", "Sc": "6 O (3 at 2.04 and 3 at 2.21 Å) [ScO₆ octahedron, angles 86 to 93°]", "Np": "6 O at 2.06 Å [NpO₆ octahedron]", "O1": "2 Sc at 2.04 Å (180° apart) and 4 Ba (2 at 2.88 and 2 at 2.96 Å)", "O2": "1 Np at 2.06 Å, 1 Sc at 2.21 Å and 4 Ba (2 at 2.97, 1 at 2.98 and 1 at 3.07 Å)"}, "shortest_distances_of_other_pairs_Å": {"Ba–Sc": 3.42, "Ba–Np": 3.65}, "lowest_mixture_of_other_formulas": [{"formula": "Ba3NpO6", "space_group": "P2_1/c", "share_of_atoms": 0.667, "formation_energy_eV_per_atom": -3.19, "structure_is_from": "our own calculations"}, {"formula": "Sc2O3", "space_group": "Ia-3", "share_of_atoms": 0.333, "formation_energy_eV_per_atom": -3.946, "structure_is_from": "the Materials Project"}], "energy_above_that_mixture_meV_per_atom": -57}, "structure": {"cell": {"a": 5.929, "c": 7.308}, "sites": [["Ba", "1a", 0, 0, 0], ["Ba", "2d", "1/3", "2/3", 0.3174], ["Sc", "2d", "1/3", "2/3", 0.8489], ["Np", "1b", 0, 0, 0.5], ["O", "3e", 0.5, 0, 0], ["O", "6i", 0.1641, 0.8359, 0.663]], "relaxed_in": "r²SCAN+U (U = 1 eV on Np)", "before_relaxation": {"source": "a calculated one from the Alexandria database", "space_group": "P-3m1", "cell": {"a": 5.986, "c": 7.377}, "sites": [["Ba", "1a", 0, 0, 0], ["Ba", "2d", "1/3", "2/3", 0.319], ["Sc", "2d", "1/3", "2/3", 0.8498], ["Np", "1b", 0, 0, 0.5], ["O", "3e", 0.5, 0, 0], ["O", "6i", 0.1637, 0.8363, 0.6627]]}}, "notes_on_the_results": {"notes": ["Another state ties with parallel spins, which are shown by convention.", "The lowest orders that were compared lie within 1 meV per magnetic atom of each other, so in this method the crystal would order only below about 10 K, if at all, unless other pairs of spins couple more strongly.", "Through its 12 O, Ba1 shares faces with 6 Ba, 6 Sc and 2 Np, and corners with 12 Ba. Through its 12 O, Ba2 shares faces with 6 Ba, 5 Sc and 3 Np, and corners with 12 Ba. Through its 6 O, Sc shares faces with 8 Ba, and corners with 3 Sc (Sc–O–Sc 180°) and 3 Np. Through its 6 O, Np shares faces with 8 Ba, and corners with 6 Sc.", "The relaxed crystal is itself among the listed phases, one from Alexandria.", "The magnetic order is undecided, since the lowest states are too close to rank with confidence.", "Occupations of the f shells' natural orbitals, out of 1 for each spin, with U = 1 eV on Np: Np, majority 1.00, 0.36 × 3, 0.14 × 3 and minority 0.27 × 3, 0.13 × 3, 0.00. These 5f orbitals are found without spin–orbit coupling, which would mix them, so the real states are combinations of them.", "The electrons with a U may settle in several states, and this is the lowest that a search found in this cell.", "The band gap runs from the top of the valence bands at L in the minority spin to the bottom of the conduction bands at A in the other. The least direct gap within one spin lies at A."]}, "run_times": {"relaxation_and_ground_state": ["The learned potential PET-OMat, first guess at the structure, which DFT may not use (15 atoms): 8 s on 4 vCPUs (AMD EPYC).", "r²SCAN+U single point, 7 runs: from 14 s (15 atoms, 36 k-points, spin-polarised, light settings) to 56 s (15 atoms, 4×4×4 k-mesh, spin-polarised) on 4 vCPUs (Intel Xeon), summing to 4.0 min.", "r²SCAN+U single point, 6 runs (spin-polarised): from 19 s (30 atoms, 32 k-points, light settings) to 56 s (30 atoms, 144 k-points) on 16 vCPUs (Intel Xeon), summing to 3.2 min.", "r²SCAN+U search for the lowest filling of the orbitals, 2 runs (15 atoms, 18 k-points, spin-polarised, light settings): 20 s to 1.8 min each on 4 vCPUs (Intel Xeon).", "r²SCAN+U relaxation (15 atoms, 4×4×4 k-mesh, spin-polarised, 5 steps): 59 s on 16 vCPUs (Intel Xeon).", "r²SCAN+U single point with band energies, 2 runs (15 atoms, 288 k-points, spin-polarised): 17 s (bands at 16 k-points) and 33 s (bands at 38 k-points) on 16 vCPUs.", "r²SCAN+U single point with band energies (15 atoms, 36 k-points, bands at 9 k-points, spin-polarised): 12 s on 4 vCPUs (AMD EPYC).", "r²SCAN+U+SOC single point with band energies, 2 runs (15 atoms, 36 k-points): 42 s (bands at 9 k-points) and 6.5 min (with a search for the band edges over many further k-points) on 16 vCPUs (Intel Xeon).", "Together these used 3.7 vCPU-hours."]}}